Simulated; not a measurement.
{"formula": "V6PdAl", "space_group": "Pm-3", "property": "a calculation that gave no result", "of": {"calculation": "magnetocrystalline anisotropy", "settings": {"functional": "r2SCAN", "self-consistent": false}}, "method": {"name": "magnetocrystalline anisotropy, for the crystal as relaxed in r²SCAN", "program": "dft"}, "caution": "The crystal's structure or ground state is in some doubt; see the notes after the results.", "structure": {"cell": {"a": 4.798}, "sites": [["V", "6f", 0.2496, 0, 0.5], ["Pd", "1a", 0, 0, 0], ["Al", "1b", 0.5, 0.5, 0.5]], "relaxed_in": "r²SCAN", "starting_structure": "a calculated one from the Open Quantum Materials Database"}, "ground_state": {"method": "r²SCAN", "program": "dft", "energy_above_hull_meV_per_atom": 64, "magnetic_order": "antiferromagnetic"}, "notes_on_the_results": {"notes": ["The anisotropy is not settled, since the spins' response to spin–orbit coupling comes out unstable. An unstable response may be the method's fault, or the calculated collinear order may be no minimum.", "The remaining notes are on the crystal's structure and ground state.", "DFT often gives a metal weak moments that the real one lacks, so this one's may not be real.", "In its magnetic order, a distortion strains the crystal by up to 0.5% and shifts atoms by up to 0.01 Å, which is averaged out in the structure that is given."]}, "run_times": {"this_calculation": ["r²SCAN single point with force-theorem magnetic anisotropy, stopped by an error, 3 runs (8 atoms, 432 k-points, spin-polarised): 47 to 75 s each on 16 vCPUs (AMD EPYC), summing to 3.0 min."]}}